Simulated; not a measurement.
{"property": "adsorption energy", "adsorbate": "EtSH", "adsorbate_name": "ethanethiol", "adsorbate_formula": "C2H6S", "surface": "bare tetragonal W₂N(001), of the β-Mo₂N type", "series": ["Adsorption of EtSH on the bare (100) faces of cubic nitrides and carbides, changing the compound"], "definition": "The energy of the slab with one adsorbate, less those of the relaxed clean slab and the free adsorbate, so that a negative one means binding. It has no zero-point, thermal or spin–orbit term.", "method": "Plane-wave PAW DFT, with a dipole correction and Gaussian smearing of 0.2 eV, extrapolated to none. r²SCAN+rVV10 relaxed the slabs at a cutoff of 570 eV with a shifted 2×2 mesh, and their energies are single points with a Γ-centred 3×3 mesh. rev-vdW-DF2 and vdW-DF2 each relaxed the lowest structure and its references again, with no search of its own (so a looser form may be lower in it) and with the slab scaled to its own lattice, at 510 eV (570 for vdW-DF2). The free adsorbate is in a box, at Γ with 0.01 eV of smearing, relaxed from a conformer that the learned potential OrbMol chose. The DFT code's cutoffs are the middle of a smooth edge, and its single points have its search for lower electronic states. The slab's runs have no spin.", "slab": "The slab was cut from the bulk crystal, with 4 atomic layers. The lowest 2 are held at the bulk's places. The best arrangements from annealing with the learned potential PET-MAD-S were at most 0.01 eV lower in DFT. Its cell has 64 W and 32 N, and one adsorbate on one side, which is 0.68 per nm².", "search": "The learned potential PET-MAD with D3 and another learned potential proposed poses from 240 starts and 48 further moves. DFT took a few steps in 13 trials, and went on to relax 7. The search was for the whole molecule, and didn't look for its reactions, whose products may lie much lower. Starts were put in contact, so a barrier may lie between the gas and a structure here.", "known_errors": "Against 5 measured energies of small molecules on RuO₂, IrO₂ and TiN, r²SCAN+rVV10 failed our check. It missed them by 0.47 eV on average (41% of their mean), mostly binding too strongly. The other methods' errors in the energies were 31% in rev-vdW-DF2, 17% in vdW-DF2 and 36% in RPBE. None of those adsorbates had S. Against the RPA on its own structures, on Cu, Ru, Mo and TiN, r²SCAN+rVV10 bound molecules more strongly by 0.42 eV on average (44%, in 38 cases), and atoms and radicals by 0.45 eV (12%, in 17). rev-vdW-DF2 did so by 21% and 13%. In 70 random cases, two searches that were at least as thorough as this one differed by over 0.05 eV in five (by up to 1.2 eV, or about 50%), and in a sixth only one of them found a minimum with the molecule whole. So a lower structure is missed in a few per cent or more. In 25 cases, 1.3 to 2 times the area moved the energy by 0.02 eV on average (1%), and 0.19 at most. On ten metallic faces two more held layers moved CO's and O's energies by 0.06 eV on average (2%), and by 0.13 at most.", "notes": ["This ordered crystal is a model of the cubic phase, whose N atoms are disordered.", "The energies here count from a higher, metastable form."], "adsorption_energy_eV": {"r²SCAN+rVV10": -1.64, "rev-vdW-DF2": -1.49, "vdW-DF2": -1.19}, "agreement": "The 3 functionals agree on the sign. They span 0.45 eV, or 27% of r²SCAN+rVV10's value.", "lower_product_from_another_start": {"about": "So in r²SCAN+rVV10 the whole adsorbate is at best metastable. The barrier to this wasn't calculated and may be high, and other products may lie lower.", "binding": "It is split into C2H5S (bonded to the surface's W) and H (bonded to the surface's W). Within the adsorbate 1 S–H bond opened.", "energy_from_the_same_zero_eV": {"r²SCAN+rVV10": -3.2, "rev-vdW-DF2": -2.89, "vdW-DF2": -2.41}}, "log10_of_the_desorption_rate_per_s": {"about": "Only an estimate, which takes the binding energy for the barrier. Its prefactor of 1e16 per second is assumed, and could be off by two or three powers of ten. Each 0.1 eV of error in the energy is about another, and r²SCAN+rVV10 mostly binds too strongly, so the true rate is probably higher, and may lie outside the range. A reaction may come first.", "150 °C": {"r²SCAN+rVV10": -4, "range_over_the_functionals": [-4, 2]}, "300 °C": {"r²SCAN+rVV10": 2, "range_over_the_functionals": [2, 6]}}, "in_r²SCAN+rVV10": {"geometry": {"about": "A bond here is a distance within 0.4 Å of the sum of two covalent radii, or 0.3 Å with H.", "binding": "Its S is bonded to 1 W of the surface.", "bonds_to_the_surface": {"adsorbate S (which had bonds to 1 C and 1 H) to surface W (which had 3 N among its neighbours)": {"ang": [2.46], "bond_index_ICOBI": [0.57]}}, "height_of_its_lowest_S_over_the_outermost_N_and_W_ang": 2.38, "its_most_changed_bonds_free_and_adsorbed_ang": {"S–C": [[1.822, 1.844]], "C–H": [[1.091, 1.106], [1.09, 1.093], [1.091, 1.092], [1.093, 1.092]], "S–H": [[1.343, 1.353]]}, "angles_free_and_adsorbed_deg": {"at its bonded S": [[96.6], [94.6]]}, "largest_move_in_the_slab_but_for_H_ang": {"N": 0.13}, "shortest_distance_to_its_periodic_images_ang": 8.67}, "parts_of_the_energy_eV": {"straining_the_slab": 0.14, "straining_the_adsorbate": 0.04, "joining_the_two_in_those_shapes": -1.82}, "rVV10's_term_within_the_whole_eV": -0.4, "bader_charges_e": {"net_on_the_adsorbate's_atoms": -0.08, "at_its_closest_bonds_before_and_after": {"adsorbate S (which had bonds to 1 C and 1 H)": [0.0, -0.08], "surface W (which had 3 N among its neighbours)": [1.0, 1.05]}}, "dipole_of_the_free_adsorbate_debye": 1.72, "work_function_clean_and_covered_eV": [3.88, 3.3], "d_band_centre_of_the_clean_site_from_the_fermi_level_eV": {"W": -0.34}, "other_relaxed_structures": [{"binding": "Its S is bonded to 1 W of the surface.", "closest_bonds": ["adsorbate S (which had bonds to 1 C and 1 H) to surface W (which had 3 N among its neighbours), 2.47 Å"], "energy_from_the_same_zero_eV": -1.6}], "structure": {"about": "In Å, from the slab's nearest atom, with z along the outward normal.", "cell_ang": [[12.103, 0.0, 0.0], [0.0, 12.103, 0.0], [0.0, 0.0, 27.0]], "adsorbate": ["C -0.48 -0.02 3.29", "C -1.80 -0.70 3.59", "S -3.24 -0.08 2.61", "H 0.31 -0.39 3.95", "H -0.15 -0.26 2.27", "H -0.54 1.07 3.38", "H -1.76 -1.77 3.35", "H -2.08 -0.59 4.63", "H -3.15 1.18 3.09"], "nearest_atoms_of_the_slab": ["W 0.00 0.00 0.00", "W -2.99 0.02 0.17", "N 1.50 -1.52 0.36", "N -1.50 1.56 0.35", "N -4.58 -1.53 0.25", "W -0.03 -3.05 0.10", "W -3.04 3.05 0.00", "W -3.07 -3.02 0.00", "W -6.06 -0.03 0.00", "W 3.04 0.00 0.10", "W 0.01 3.06 0.10"]}}, "as_the_other_functionals_relaxed_it": {"rev-vdW-DF2": {"lattice_longer_by_percent": 0.4, "bond_from_its_S_to_W_ang": 2.48}, "vdW-DF2": {"lattice_longer_by_percent": 2.9, "bond_from_its_S_to_W_ang": 2.56, "note": "Relaxed again without the adsorbate, its slab ended 0.08 eV below its first form in this functional, and its energies count from that lower one."}}, "orbital_levels_from_the_vacuum_eV": {"about": "An empty level within 1.2 eV of the vacuum is left out.", "r²SCAN+rVV10": {"free_adsorbate": {"highest_filled": -5.78}}}, "runs_below": "They are those on the slab with its adsorbate, and any that ran out of memory. The references' had like inputs, and are left out with their warnings. The first steps were stopped after six on purpose, which the DFT code can call a failure.", "run_times": ["relaxations with a learned potential, and not DFT (105 atoms): 44 s on one shared H100.", "search for poses with the learned potential PET-MAD-S 1.6.0 and D3 (105 atoms): 1,107 s on 16 vCPUs (AMD EPYC).", "r²SCAN+rVV10 first steps from several poses in the DFT code, 4 runs (105 atoms): 686 to 1,490 s each on 8 vCPUs (AMD EPYC, Intel Xeon).", "r²SCAN+rVV10 relaxation, 7 runs (105 atoms): 369 to 2,056 s each on 8 vCPUs (AMD EPYC, Intel Xeon).", "r²SCAN+rVV10 single point, 4 runs (105 atoms): 282 to 1,482 s each on 16 vCPUs (AMD EPYC, Intel Xeon).", "rev-vdW-DF2 relaxation, 2 runs (105 atoms): 414 to 549 s each on 8 vCPUs (Intel Xeon).", "rev-vdW-DF2 single point, 2 runs (105 atoms): 109 to 118 s each on 16 vCPUs (AMD EPYC).", "vdW-DF2 relaxation, 2 runs (105 atoms): 1,309 to 1,622 s each on 8 vCPUs (Intel Xeon).", "vdW-DF2 single point, 2 runs (105 atoms): 117 to 235 s each on 16 vCPUs (AMD EPYC, Intel Xeon)."]}